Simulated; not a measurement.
{"formula": "TlVI4", "space_group": "P-1", "property": "orbital make-up of the electronic states", "method": {"name": "r²SCAN+U+rVV10 (U = 1 eV on V), with Löwdin's projections of the states", "program": "our DFT code", "known_error": "In our tests on eleven compounds of Cr to Ni, VASP's U, which acts on other orbitals than our DFT code's, gave the d states 1 to 9 points more of the valence edge, in one made the lowest empty state another band's, and moved the d states' centre up by up to 0.4 eV and the anion's p down by up to 0.6 in the five where those were compared, while another choice of orbitals often changes a share by 10 to 60% of itself."}, "notes": ["Our DFT code projects the states on free atoms' orbitals, made orthogonal by Löwdin's method, and our own script averages over energy, so counts and shares are approximate.", "A shell's centre is the mean energy of the middle 80% of its filled states, over all its element's atoms, and its marks are the means around their 10% and 90% points. Its count includes its share of the bonds, so a formally empty shell has one too.", "Energies are from the valence-band top, and states are counted down to −17 eV. A shell may have gaps between its marks, so its centre is a mean and needn't be a level. Weight in a distant band can pull a mark far out, and the centre too.", "The U lowers the filled states of the shell that it acts on and raises the empty ones, so these figures depend on its size.", "The shares of the highest filled and the lowest empty state are means over any states that are degenerate with them. Those within 0.3 eV can differ, since a flatter band nearby can outweigh that state.", "The rest of the states lies in shells that aren't named, such as most elements' outer s, or in no orbital, as between the atoms. Most metals' empty p shells aren't projected on, so their neighbours' counts and shares take in part of that weight.", "These states are calculated without spin–orbit coupling, which would split I 5p and Tl 6p, and could mix or swap the make-up of the band edges.", "The remaining notes are on the crystal's structure and ground state.", "In our tests on five chlorides and bromides, the gap in r²SCAN with a U was up to 1.5 eV too narrow.", "With spin–orbit coupling a gap in r²SCAN+U+rVV10 is usually too narrow, so it needn't be nearer the real one than the gap without.", "r²SCAN+U+rVV10 can choose the wrong magnetic order, or give one to a crystal that really has none.", "With a U, an order of the d orbitals can distort a crystal far more than it really does."], "caution": "The crystal's structure or ground state is in some doubt; see the notes after the results.", "values": {"filled_shells": {"Tl 6s": {"electrons_per_atom": 1.9, "centre_eV": -4.52, "lower_mark_eV": -5.6, "upper_mark_eV": -0.9}, "Tl 6p": {"electrons_per_atom": 1.0, "centre_eV": null, "lower_mark_eV": null, "upper_mark_eV": -1.2}, "V 3d": {"electrons_per_atom": 3.6, "centre_eV": -2.13, "lower_mark_eV": -3.7, "upper_mark_eV": -1.0}, "I 5p": {"electrons_per_atom": 5.3, "centre_eV": -2.32, "lower_mark_eV": -4.1, "upper_mark_eV": -0.9}}, "shares_within_0.3_eV_of_the_valence_band_top_percent": {"I 5p": 73, "Tl 6s": 14, "V 3d": 11, "the rest": 1}, "shares_within_0.3_eV_of_the_conduction_band_bottom_percent": {"V 3d": 74, "I 5p": 21, "Tl 6s": 2, "Tl 6p": 2, "the rest": 1}, "shares_of_the_highest_filled_state_percent": {"I 5p": 81, "Tl 6s": 19, "the rest": 1}, "shares_of_the_lowest_empty_state_percent": {"V 3d": 86, "I 5p": 9, "Tl 6p": 4, "the rest": 1}, "other_spins_edge_below_the_valence_band_top_eV": 0.06, "other_spins_edge_above_the_conduction_band_bottom_eV": 1.7, "top_and_bottom_have_opposite_spins": false}, "structure": {"cell": {"a": 4.113, "b": 6.985, "c": 8.461, "alpha": 106.01, "beta": 90.31, "gamma": 106.49}, "sites": [["Tl", "1a", 0, 0, 0], ["V", "1f", 0.5, 0, 0.5], ["I", "2i", 0.1202, 0.2365, 0.4141], ["I", "2i", 0.3603, 0.7235, 0.1871]], "relaxed_in": "r²SCAN+U+rVV10 (U = 1 eV on V)", "starting_structure": "a calculated one from the Alexandria database"}, "ground_state": {"method": "r²SCAN+U+rVV10", "program": "our DFT code", "energy_above_hull_meV_per_atom": 51, "magnetic_order": "ferromagnetic", "kind_of_order_is_decided_in_this_method": false}, "notes_on_the_results": {"notes": ["Part of Tl 6p lies far down, among the s bands, which pull its lower mark down to −12.6 eV, and can pull its centre too, which comes out at −4.29 eV, so neither is given as a value.", "The remaining notes are on the crystal's structure and ground state.", "The crystal's relaxation began in space group C2/m with 6 atoms in the primitive cell, and didn't keep that symmetry.", "The magnetic order is undecided, since the lowest states are too close to rank with confidence.", "The electrons with a U may settle in several states, and this is the lowest that a search found in this cell."]}, "run_times": {"this_property": ["Our DFT code, r²SCAN+U+rVV10 single point with density of states (6 atoms, 160 k-points, 882-point k-mesh for the density of states, spin-polarised): 96 s on 16 vCPUs (Intel Xeon)."]}}